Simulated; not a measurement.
{"formula": "Ti3Ni4Zn", "space_group": "R-3m", "property": "surface energy and work function", "of": {"face": "(1 0 -1 1)", "termination": "half a plane of Zn, with Ni at 0.47 Å beneath it as cut"}, "method": {"name": "r²SCAN on a slab", "program": "dft", "known_error": "In our r²SCAN tests, work functions were 0.2 eV too low on average and up to 0.7 (37 faces of 16 crystals), and five elements' mean surface energies within 21% of measurement; compounds' are untested."}, "notes": ["The slab has no spin, so any moment that Ni would take up at the face is left out.", "The surface stress is rough: in our test on one face of a metal, it went from 0.8 to 1.9 N/m with the mesh and the thickness.", "The cut leaves half of one plane on each side, and a face that ends in a whole plane can have very different values.", "The cut breaks 27.5 Ti–Ni (2.49 to 2.66 Å), 13.8 Ni–Ni (2.79 to 2.99 Å), 13.8 Ni–Zn (2.59 to 2.72 Å), 10.3 Ti–Zn (2.89 Å) and 6.9 Ti–Ti (3.03 Å) bonds per nm², for the two new faces together.", "The slab is bare and stoichiometric. A learned potential (PET-OMat) chose its cut and starting positions, from which r²SCAN relaxed it. A reconstruction may have been missed, and no other thickness was tried."], "structure": {"cell": {"a": 4.17, "c": 20.576}, "sites": [["Ti", "3a", 0, 0, 0], ["Ti", "6c", 0, 0, 0.2442], ["Ni", "6c", 0, 0, 0.1205], ["Ni", "6c", 0, 0, 0.3676], ["Zn", "3b", 0, 0, 0.5]], "relaxed_in": "r²SCAN", "starting_structure": "a calculated one from the Alexandria database", "slab": {"atoms": 48, "thickness_A": 10.7, "surface_cell": {"a": 7.27, "b": 8.34, "gamma": 73.3}}}, "values": {"surface_energy_J_per_m2": 2.16, "work_function_eV": 4.15, "tensile_surface_stress_averaged_over_directions_N_per_m": 2.1, "outer_atoms_move_out_from_slab_middle_A": {"Zn": -0.22}}, "ground_state": {"method": "r²SCAN", "program": "dft", "energy_above_hull_meV_per_atom": 30, "magnetic_order": "none"}, "notes_on_the_results": {"notes": ["Another cut of this face gives 2.21 J/m², as the mean of its two sides."]}, "run_times": {"this_property": ["The learned potential PET-OMat, first guess at the structure, which DFT may not use (8 atoms): 12 s on 4 vCPUs (AMD EPYC).", "The learned potential PET-OMat, screening and relaxations of candidate slabs, 3 runs (at most 112 atoms): from 55 s (1 face) to 4.1 min (14 faces) on 16 vCPUs (AMD EPYC), summing to 6.1 min.", "r²SCAN relaxation in a fixed cell, 2 runs (cell with vacuum, 5 steps): 80 s (16 atoms, 81 k-points) and 2.7 min (32 atoms, 45 k-points) on 4 vCPUs (Intel Xeon).", "r²SCAN relaxation in a fixed cell, 4 runs (cell with vacuum): from 43 s (24 atoms, 45 k-points, 5 steps) to 2.1 min (48 atoms, 25 k-points, 5 steps) on 16 vCPUs, summing to 5.2 min.", "r²SCAN single point, 5 runs: from 42 s (16 atoms, 169 k-points, cell with vacuum) to 4.9 min (16 atoms, 1,040 k-points) on 4 vCPUs, summing to 10 min.", "r²SCAN single point, 7 runs: from 27 s (8 atoms, 2,080 k-points) to 2.8 min (48 atoms, 56 k-points, cell with vacuum) on 16 vCPUs (AMD EPYC), summing to 8.6 min.", "Together these used 6.3 vCPU-hours.", "These runs were for 6 cuts of its faces together."]}}